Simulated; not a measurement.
{"formula": "Ba5Mg", "space_group": "P4/mmm", "property": "magnetic ground state among collinear orders", "method": {"name": "r²SCAN", "program": "dft", "known_error": "On metals with no moment on V to Ni or in an f shell in our tests, it told rightly whether a magnet has a net moment or is an antiferromagnet in 4 of 7, gave moments to 7 of 18 that have no magnetic order, and made weak magnets' moments several times too large. Its competing phases and elements may have used any of our builds. Put on one zero, their energies agreed within 0.13 meV per atom in nine of ten, but about one magnetic run in fifty ended in another state."}, "notes": ["The moments are spins alone, and a site's is that within a sphere whose radius is about 0.4 of its atom's shortest bond.", "A label such as Ba1 counts that element's sites, in the structure's order.", "The polarisation is averaged over about 0.1 eV, and is negative since it favours the spin of the negative moments."], "caution": "Some of these results are doubtful; see the notes after them.", "structure": {"cell": {"a": 4.403, "c": 18.407}, "sites": [["Ba", "1a", 0, 0, 0], ["Ba", "2g", 0, 0, 0.3845], ["Ba", "2h", 0.5, 0.5, 0.1895], ["Mg", "1d", 0.5, 0.5, 0.5]], "relaxed_in": "r²SCAN", "starting_structure": "a calculated one from the Alexandria database"}, "values": {"magnetic_order": "ferrimagnetic", "kind_of_order_is_decided_in_this_method": false, "net_moment_μB_per_formula_unit": 0.04, "magnetisation_T": 0.001, "site_moments_μB": {"Ba1": -0.1, "Ba3": -0.06, "Mg": 0.14}, "spin_polarisation_at_fermi_level_percent": -29, "list_of_orders": [{"order": "weak moments", "energy_meV_per_magnetic_atom": 0}, {"order": "no moments", "energy_meV_per_magnetic_atom": 88}]}, "ground_state": {"method": "r²SCAN", "program": "dft", "energy_above_hull_meV_per_atom": 0}, "notes_on_the_results": {"notes": ["A rougher run with slight opposed spins ended close enough in energy to parallel spins that those may not be the lowest, so the kind of order isn't decided.", "By their coarse meshes of k-points, the list's energies can be several meV off.", "Spins are parallel out to 8.81 Å, and opposed in all of the Ba1–Mg pairs at 9.72 Å and in none of the Ba1–Ba1 pairs at 9.85 Å. DFT often gives a metal weak moments that the real one lacks, so this one's may not be real.", "This is the lowest state found from seven collinear starts. The list's distances and energies, per magnetic atom, are from rougher runs with fewer k-points, on the structure relaxed from parallel spins. With the two compared states relaxed and with the full k-points, the best other state whose large spins aren't parallel, which has no moments, lies 89 meV per magnetic atom higher. One rougher run, whose opposed spins are slight within the atomic spheres, ended 11.6 meV per magnetic atom above parallel spins, and isn't counted among the other states. So parallel spins may lead by less or not at all. The atoms that count as magnetic here are 1/5 of the Ba and all of the Mg."]}}